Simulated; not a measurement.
{"formula": "Pu5Si3", "space_group": "I4/mcm", "property": "vacancy", "of": {"defect": "Pu vacancy", "charge": 0}, "method": {"name": "r²SCAN supercell, relaxed in a fixed cell", "program": "dft", "known_error": "In 25 pure metals the vacancy's energy was 0.3 eV from the measured one on average and up to 1.1 eV off; no alloy or metallic compound was checked, and of magnetic compounds only two oxides, whose O vacancies were 0.3 and 0.9 eV too high."}, "notes": ["An element's sites are numbered in the order in which the structure lists them.", "The values leave out spin–orbit coupling.", "The remaining notes are on the crystal's structure and ground state.", "A partly filled 5f shell has several states in r²SCAN, and a calculation can end in one that is up to 0.1 eV per atom above the lowest, with another gap and another ranking of the magnetic orders. In our tests, r²SCAN's volumes for metals with moments on plutonium ran from 6% too small to 10% too large.", "The ground state's moments on plutonium are the spins alone, without the orbital moments that spin–orbit coupling brings. The real moments on plutonium, and their order, may be quite different, and in many such metals they vanish.", "DFT can miss strong correlation in the 5f bands of plutonium, so the real states at the Fermi level may be quite different.", "r²SCAN can give a metal moments that are too large, or that the real one lacks, and can choose the wrong order."], "caution": "The crystal's structure or ground state is in some doubt; see the notes after the results.", "structure": {"cell": {"a": 11.579, "c": 5.569}, "sites": [["Pu", "4b", 0, 0.5, 0.25], ["Pu", "16k", 0.0851, 0.2147, 0], ["Si", "4a", 0, 0, 0.25], ["Si", "8h", 0.1587, 0.6587, 0]], "relaxed_in": "r²SCAN", "starting_structure": "a measured one from the Crystallography Open Database"}, "values": {"formation_energy_with_its_atom_put_in_its_element_eV": null, "element_as": null, "change_of_net_moment_muB": null}, "ground_state": {"method": "r²SCAN", "program": "dft", "energy_above_hull_meV_per_atom": 0, "magnetic_order": "ferromagnetic"}, "notes_on_the_results": {"notes": ["Its energy isn't settled. The crystal itself has a lower form, into which the defect lets it relax. With the atom put back, the supercell of 48 atoms relaxes to 8 meV per atom under the crystal, or 0.38 eV in all. There Pu has moved furthest, by 0.02 Å, and to within 0.1 Å the space group is I4/mcm. In a metal, so small a gain may come from the sampling of k-points. In a supercell of 48 atoms that repeats every 11.6 Å, the calculation gave 1.39 eV for the vacancy on Pu1, against distorted δ-Pu (space group I4/mmm, not its usual form, antiferromagnetic in r²SCAN, unlike the real metal). The vacancy is set against the supercell relaxed without it, which lies 0.38 eV under the undistorted crystal. The cell's net moment changed by −7.82 μB. A lone vacancy's energy in this crystal may be very different, so nothing here counts as a value. A learned potential (PET-OMat) gave DFT its first guess.", "The remaining notes are on the crystal's structure and ground state.", "Its volume ends 5% larger than in the measured structure from which it began, which is beyond the usual error.", "Learned potentials relaxed some other structures of this formula and put them higher, and DFT didn't calculate them, so one may still be lower.", "Spin–orbit coupling takes the ground state's density of states at the Fermi level from 1.06 to 1.65 per eV per atom. So large a change may come from a sharp peak, and is then unreliable."]}, "run_times": {"this_property": ["The learned potential PET-OMat, relaxations of a supercell with a vacancy (47 atoms, 2 defect positions): 38 s on 16 vCPUs (AMD EPYC).", "r²SCAN relaxation in a fixed cell, 3 runs (16 k-points, spin-polarised): from 13 min to 16 min (both of those: 47 atoms, 5 steps) on 16 vCPUs (AMD EPYC), summing to 43 min.", "r²SCAN relaxation in a fixed cell, 2 runs (47 atoms, 16 k-points, spin-polarised): 3.4 h (12 steps) and 4.0 h (9 steps) on 32 vCPUs (AMD EPYC).", "r²SCAN relaxation in a fixed cell, with its SCF unconverged, 2 runs (47 atoms, 16 k-points, spin-polarised): 14 min and 44 min (3 steps) on 16 vCPUs (AMD EPYC).", "r²SCAN single point, 3 runs (spin-polarised): from 2.5 min (16 atoms, 375 k-points) to 37 min (47 atoms, 5×5×5 k-mesh) on 16 vCPUs, summing to 68 min.", "r²SCAN single point (16 atoms, 48 k-points, spin-polarised): 2.2 min on 4 vCPUs (Intel Xeon).", "r²SCAN single point, 3 runs (spin-polarised): from 45 min (47 atoms, 16 k-points) to 94 min (47 atoms, 5×5×5 k-mesh) on 32 vCPUs, summing to 3.4 h.", "r²SCAN single point, with its SCF unconverged, 2 runs (47 atoms, spin-polarised): 15 min (16 k-points) and 35 min (5×5×5 k-mesh) on 16 vCPUs.", "Together these used 401 vCPU-hours.", "Its runs, timed or not, include those on the perfect crystal, but not any shared ones behind its element's energy."]}}